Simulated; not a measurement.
{"formula": "La10Ge3Bi3", "space_group": "P-62m", "property": "electric field gradients and quadrupole couplings", "method": {"name": "r²SCAN", "program": "dft", "known_error": "In our tests on 74 crystals, none a known magnet or with a U, 83 quadrupole couplings lay typically 10% from the measured ones, but small ones can be far off, and in four salts with nearly degenerate d orbitals Fe's Mössbauer splittings were mostly 1.6 to 3 times too large."}, "notes": ["The gradients are for atoms at rest. Vzz is the tensor's principal value of largest size. A coupling is the size of eQVzz/h, for the isotope's tabulated quadrupole moment Q (Stone, IAEA, INDC(NDS)-0833, 2021, and for Bi arXiv:2503.19488). A site's number counts its element's sites in the structure's order. The gradients are calculated with harder PAW data than usual, which can change the gradients at elements other than Bi by about a tenth.", "Spin–orbit coupling is left out, which can move the gradients at and beside Bi. In our tests it moved some heavy elements' by next to nothing, and Bi's in Bi₂Se₃ by over half.", "At La1, La2, La3 and Ge, a coarser mesh of k-points may change the gradient by up to a quarter, or by 0.04 × 10²¹ V/m² where it is small.", "The gradients are those of the magnetic state, whose order, uneven filling of the orbitals or slight distortion can give a site a gradient or an asymmetry that the structure's symmetry forbids. Where it makes a site's atoms differ, the largest is given. An NQR line leaves out the hyperfine field of that order, which would split it.", "The remaining notes are on the crystal's structure and ground state.", "r²SCAN can give a metal moments that are too large, or that the real one lacks, and can choose the wrong order."], "values": {"sites": {"La1": {"Vzz_1e21_V_per_m2": -10.4, "asymmetry": 0.09, "isotope": "139La", "quadrupole_coupling_size_MHz": 52.0, "highest_NQR_line_MHz": 11.1}, "La2": {"Vzz_1e21_V_per_m2": -4.85, "asymmetry": 0.37, "isotope": "139La", "quadrupole_coupling_size_MHz": 24.1, "highest_NQR_line_MHz": 5.1}, "La3": {"Vzz_1e21_V_per_m2": 11.5, "asymmetry": 0.0, "isotope": "139La", "quadrupole_coupling_size_MHz": 57.3, "highest_NQR_line_MHz": 12.3}, "Ge": {"Vzz_1e21_V_per_m2": 5.26, "asymmetry": 0.75, "isotope": "73Ge", "quadrupole_coupling_size_MHz": 24.9, "highest_NQR_line_MHz": 3.96}, "Bi": {"Vzz_1e21_V_per_m2": 18.5, "asymmetry": 0.04, "Vzz_axis": "along c", "isotope": "209Bi", "quadrupole_coupling_size_MHz": 188, "highest_NQR_line_MHz": 31.4}}}, "structure": {"cell": {"a": 9.438, "c": 6.796}, "sites": [["La", "3f", 0.2519, 0, 0], ["La", "3g", 0.7473, 0, 0.5], ["La", "4h", "1/3", "2/3", 0.2343], ["Ge", "3f", 0.6183, 0, 0], ["Bi", "3g", 0.3893, 0, 0.5]], "relaxed_in": "r²SCAN", "starting_structure": "a calculated one from the Alexandria database"}, "ground_state": {"method": "r²SCAN", "program": "dft", "energy_above_hull_meV_per_atom": 72, "magnetic_order": "ferromagnetic"}, "notes_on_the_results": {"notes": ["By Löwdin's projections, Bi's p orbital along the axis of Vzz holds 1.23 electrons, and the two across it 1.25 each on average. These counts move charge from anions to cations, so they compare only between sites with like neighbours, and to about 0.03 electron. In our tests an imbalance of under 0.2 electron followed the gradient poorly."]}, "run_times": {"this_property": ["r²SCAN single point with electric field gradients, 2 runs (16 atoms, spin-polarised, 800 eV cutoff): 10 min (216 k-points) and 14 min (490 k-points) on 16 vCPUs (Intel Xeon).", "r²SCAN single point (16 atoms, 216 k-points, spin-polarised): 4.2 min on 16 vCPUs (Intel Xeon).", "Together these used 7.6 vCPU-hours."]}}